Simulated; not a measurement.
{"formula": "AgAu6Sb", "space_group": "Fmmm", "property": "band gap", "method": {"name": "HSE06, without phonons or spin–orbit coupling, but for the values that name the coupling", "program": "dft", "known_error": "In our tests HSE06 closed several narrow gaps, of up to 0.3 eV, and an optical one of 0.75 eV. A zero can also be false where the real crystal has a lower symmetry."}, "values": {"band_gap_eV": 0.0, "band_gap_with_spin_orbit_eV": 0.0}, "structure": {"cell": {"a": 5.983, "b": 8.09, "c": 12.188}, "sites": [["Ag", "4a", 0, 0, 0], ["Au", "8i", 0, 0, 0.244], ["Au", "16j", 0.25, 0.25, 0.1278], ["Sb", "4b", 0, 0, 0.5]], "relaxed_in": "r²SCAN", "starting_structure": "a calculated one from the Alexandria database"}, "ground_state": {"method": "r²SCAN", "program": "dft", "energy_above_hull_meV_per_atom": 71, "band_gap_eV": 0.0, "band_gap_with_spin_orbit_eV": 0.0, "magnetic_order": "none"}, "notes_on_the_results": {"notes": ["When HSE06 is made self-consistent with spin–orbit coupling, there is still no gap."]}, "run_times": {"this_property": ["HSE06 single point with band energies (8 atoms, 135 k-points, bands at 11 k-points): 30 s on 16 vCPUs (AMD EPYC).", "r²SCAN+SOC single point with band energies (8 atoms, 189 k-points, with a search for the band edges over many further k-points): 23 s on 16 vCPUs (AMD EPYC).", "HSE06+SOC single point with band energies (8 atoms, 135 k-points, bands at 5 k-points): 2.6 min on 32 vCPUs (AMD EPYC).", "Together these used 98 vCPU-minutes."]}}